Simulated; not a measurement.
{"formula": "Na3MoH8", "space_group": "I-42m", "property": "refractive index and optical absorption", "method": {"name": "r²SCAN by independent particles, moved to HSE06's gap, without excitons, local fields, phonons or spin–orbit coupling", "program": "dft", "known_error": "We have no test on magnets, and in our tests on 54 other crystals with direct gaps over 1.2 eV, it missed the refractive index measured below the gap by 3% on average."}, "notes": ["In a magnet one shift for all transitions is crude, and those within an ion's own shell, which colour many such crystals, are missing.", "The onsets share the error of HSE06's gap. In our one test on a magnet of a 4d or 5d metal HSE06's gap was about 2 eV wider than the measured one, and in 44 magnetic insulators of 3d metals it missed by 0.7 eV on average.", "The remaining notes are on the crystal's structure and ground state.", "r²SCAN can choose the wrong magnetic order, or give one to a crystal that really has none."], "caution": "Some of these results are doubtful; see the notes after them.", "structure": {"cell": {"a": 5.554, "c": 8.073}, "sites": [["Na", "2a", 0, 0, 0], ["Na", "4d", 0, 0.5, 0.25], ["Mo", "2b", 0, 0, 0.5], ["H", "8i", 0.122, 0.122, 0.3201], ["H", "8i", 0.2197, 0.2197, 0.5589]], "relaxed_in": "r²SCAN", "starting_structure": "a calculated one from the Alexandria database"}, "values": {"refractive_index_at_long_wavelengths": 1.82, "electronic_permittivity": 3.33, "refractive_index_at_589_nm": 1.88, "refractive_index_at_589_nm_by_polarisation": {"across c": 1.88, "along c": 1.87}, "birefringence_at_long_wavelengths": 0.014, "birefringence_at_589_nm": 0.007, "abbe_number": 18, "onset_of_direct_absorption_at_1_per_μm_eV": 3.15, "onset_above_band_gap_eV": 0.17, "onset_of_direct_absorption_at_10_per_μm_eV": 3.16, "direct_absorption_at_589_nm_per_μm": 0, "efficiency_of_an_ideal_solar_cell_0.5_μm_thick_by_direct_absorption_percent": 1.0}, "ground_state": {"method": "r²SCAN", "program": "dft", "energy_above_hull_meV_per_atom": 0, "magnetic_order": "antiferromagnetic"}, "notes_on_the_results": {"notes": ["Every transition is moved up by 1.10 eV, which makes the least direct gap 3.15 eV, as in HSE06. The band gap in HSE06 is 2.98 eV, and without phonons nothing is absorbed between the two.", "The transition across r²SCAN's least direct gap is weak: its Kane energy 2|p|²/m is 0.22 eV, as a mean over polarisations (0.34 across c and 0.00 along c). No transition at that point up to 3.0 eV higher has a mean Kane energy of 1 eV. But absorption is strong just above that gap, so the transition across the least direct gap doesn't describe the edge.", "The polarisations' onsets lie close together: their spread, from where one reaches 1 per μm to where all do, is 0.03 eV.", "Up to 10 eV, the mean ε₂, smoothed by 0.1 eV, has peaks of 1.1 at 4.7 eV, 0.24 at 5.8 eV, 6.3 at 6.9 eV and 9.4 at 8.0 eV.", "Sunlight (AM1.5G) offers 2.0 mA/cm² above the band gap of 2.98 eV, of which a film 500 nm thick on a mirror, with no reflection at its front, absorbs 0.4 by direct transitions. With only the radiative loss of a perfect absorber with that gap, a film's efficiency would be 1.0%.", "The order of its spins splits polarisations that the given structure makes alike, so the spread of the onsets is unsure, and the birefringence may owe something to that order.", "The remaining notes are on the crystal's structure and ground state.", "Without a U, the gap in r²SCAN of a compound with moments on an open d shell can be several times too narrow."]}, "run_times": {"this_property": ["HSE06 single point with band energies (24 atoms, 32 k-points, bands at 1 k-point, spin-polarised): 19 s on 16 vCPUs (AMD EPYC).", "r²SCAN single point with independent-particle optics (24 atoms, 216 k-points, 119 bands, k·p interpolation between the k-points, spin-polarised): 46 s on 16 vCPUs (AMD EPYC).", "r²SCAN single point with independent-particle optics (24 atoms, 216 k-points, 1 k-point for the optics, 42 empty bands, spin-polarised): 35 s on 16 vCPUs (AMD EPYC).", "Together these used 27 vCPU-minutes."]}}